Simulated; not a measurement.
{"material": "amorphous SiO₂/largely crystalline HfO₂ with an oxide layer of 50% Ac and 50% Tl, at 3.6×10¹⁴ cations/cm²", "family": "thinner and thicker dipole layers between amorphous silica and largely crystalline hafnia", "design": {"dopant": "Ac", "codopant": "Tl", "share": 50, "cations": 4}, "added_cations_1e14_per_cm2": {"Ac": 1.81, "Tl": 1.81}, "method": "Learned potentials made this structure. NEP89 quenched the two films, and PET-MAD relaxed them, and then, with every mass set to 25 u, melted the middle of the stack at 5000 K, held it at 3200 K for 4.5 ps, cooled it to 1400 K in 9 ps and then to 100 K, and relaxed it. r²SCAN at 500 eV (PAW, Γ point, dipole correction) then relaxed it for up to 12 steps, towards 0.12 eV/Å. Atoms tagged 0 stayed where the potentials put them, and those tagged 2 moved as one body. The undoped stacks' and crystalline oxides' values were calculated beforehand in the DFT code, with the same PAW files. A threshold shift is the vacuum step of a blank, which is the same stack with a layer of HfO₂, less this stack's. The blank's layer has as many cations as this one. What HSE06 adds to the blank is taken from a blank with eight. No cell was tested for whether bonds still join the silica to the hafnia.", "check_against_measurements": "At this dose the method failed its check. With La, Al and Y, mean shifts from the blank were 0.165 V off, where predicting no shift gives 0.166, though the three came out in the measured order. From the stack with no layer, which wasn't the check's zero, they were 0.05 V off. The measured values were interpolated or scaled from other doses, and the other elements and quantities are unchecked at this one. No measured shift was compared for Ac. No measured shift was compared for Tl.", "limits": "There is no silicon channel, gate metal or fixed charge, and the layer was put at the interface by hand. The potentials have no explicit long-range electrostatics. PET-MAD's energies favour large dipoles more than r²SCAN's do, so it probably exaggerates differences between layers. The slab's free faces can set its gap. The melt's height is fixed by an assumed volume for each oxide, which the added thickness mostly repeats.", "note": "This is one small glass. Its step scatters from glass to glass by 0.6 to 1.2 V, depending on the layer, so only the mean of many is a prediction. A state's shares are as the DFT code divides it among the atoms, and another division would give other shares.", "zero_of_the_shifts": "The blank only adds HfO₂ to HfO₂, which should shift nothing, yet its vacuum step lies 0.21 ± 0.05 V from that of the stack with no layer, for an unknown cause. So the zero of these shifts is unsure by about that much, and those from the blank were mostly more negative than the measured ones.", "threshold_shift_of_all_cells_V": {"mean": -0.551, "standard_error": 0.073, "cells": 127, "mean_from_the_stack_with_no_layer": -0.332}, "r2SCAN": {"vacuum_step_hafnia_less_silica_eV": -0.939, "slab_gap_eV": 4.237, "highest_filled_state_shares": {"Si": 0.01, "O": 0.7, "Hf": 0.03, "Ac": 0.02, "Tl": 0.24}, "lowest_empty_state_shares": {"Si": 0.0, "O": 0.4, "Hf": 0.59, "Ac": 0.0, "Tl": 0.0}, "threshold_shift_V": -1.0, "largest_force_left_eV_per_angstrom": 0.413, "dopants": {"Ac": {"effective_coordination_number": 5.89, "oxygen_bond_angstrom": 2.536, "share_of_its_oxygens_on_Si": 0.38, "share_of_its_oxygens_on_Hf": 0.77}, "Tl": {"effective_coordination_number": 3.43, "oxygen_bond_angstrom": 2.714, "share_of_its_oxygens_on_Si": 0.38, "share_of_its_oxygens_on_Hf": 0.88}}, "Si_O_Si_bridges": 45, "oxygens_on_one_Si": 6, "O_O_bonds": 0}, "structure_from_the_learned_potentials": {"cell_angstrom": [10.5, 10.5, 28.0], "elements": "Si O O Si O O O O O O O O O O Si O O O O Si O Si O Si O O O Si O O Si O Si Si O O O O O Si O O Si Si Si Si Si O O O O O O Si Si O O O Si Si Si Si O O O O O O Si Si O O O O O Hf O O Hf Hf O O O Hf Hf O Hf O Hf O O Hf O O O O O O O O O O Hf Hf O Hf O Hf Hf Hf O O Hf O O O O O O O O Hf O O O O O O Hf O O Hf O Hf Hf O Hf O Hf Hf Hf O O O O Ac Tl Tl O Ac O O", "tags": "01100000110010110111111101010010011001101110101111100110110000110000011012222112121222122211122222122121112111112111221112112121122211112221212211111111", "positions_angstrom": [[5.218, 5.362, 7.977], [9.64, 7.662, 11.893], [7.895, 3.806, 9.317], [4.324, 3.213, 6.088], [1.137, 1.319, 5.904], [6.629, 0.207, 6.106], [0.399, 10.289, 8.058], [4.559, 6.758, 7.418], [2.014, 4.274, 10.078], [9.973, 2.384, 12.894], [2.836, 3.386, 5.446], [2.194, 7.564, 6.634], [1.29, 6.201, 11.671], [7.838, 1.337, 8.224], [1.346, 3.007, 9.304], [9.681, 5.79, 10.04], [4.456, 1.588, 6.217], [9.061, 9.25, 9.785], [6.094, 6.606, 11.685], [8.926, 1.252, 12.413], [5.27, 5.358, 9.581], [4.478, 9.742, 9.388], [3.718, 0.062, 10.513], [5.311, 2.419, 11.549], [0.028, 6.51, 5.485], [9.683, 10.302, 12.167], [10.154, 7.907, 7.639], [0.109, 6.867, 10.827], [5.563, 3.87, 5.212], [4.366, 4.037, 7.51], [0.196, 3.644, 13.612], [4.326, 9.26, 6.265], [7.028, 4.199, 5.914], [9.306, 4.578, 9.009], [0.778, 8.052, 9.909], [3.38, 8.829, 8.63], [7.637, 2.713, 6.122], [5.559, 8.708, 10.044], [3.725, 2.55, 11.209], [1.472, 2.885, 6.182], [3.704, 5.413, 11.772], [7.426, 8.934, 11.892], [5.977, 8.226, 11.524], [0.607, 7.782, 6.316], [2.196, 4.849, 11.576], [0.201, 0.11, 6.437], [8.973, 9.086, 11.411], [5.832, 3.964, 11.865], [0.598, 3.146, 15.11], [5.36, 1.427, 12.809], [0.024, 7.946, 15.475], [1.792, 2.91, 7.774], [9.182, 0.542, 6.125], [5.223, 5.318, 11.195], [7.62, 2.194, 9.617], [9.522, 5.233, 7.535], [6.096, 2.024, 10.172], [1.607, 1.629, 10.084], [10.381, 8.952, 8.871], [7.81, 1.194, 6.622], [5.103, 0.162, 6.658], [3.623, 8.076, 7.204], [10.276, 3.317, 9.254], [8.486, 1.672, 10.884], [5.194, 0.178, 8.266], [0.514, 9.245, 5.601], [6.644, 5.122, 7.209], [0.252, 3.848, 5.709], [9.777, 5.136, 5.948], [2.761, 1.207, 11.15], [1.638, 3.909, 12.788], [8.309, 4.967, 5.226], [9.396, 4.881, 16.809], [5.514, 8.607, 20.963], [5.516, 5.888, 20.779], [2.018, 7.142, 22.361], [2.017, 5.889, 20.779], [5.301, 4.822, 17.049], [9.084, 5.874, 18.546], [5.512, 1.887, 22.352], [5.485, 10.176, 17.248], [3.763, 0.594, 22.717], [3.642, 10.026, 19.13], [7.264, 9.724, 21.249], [0.265, 4.48, 21.267], [2.012, 3.362, 20.97], [3.88, 8.757, 17.599], [7.261, 3.034, 22.786], [9.011, 1.887, 22.355], [9.014, 3.365, 20.974], [2.087, 4.861, 17.064], [3.743, 3.569, 17.278], [10.488, 2.024, 18.33], [7.263, 8.288, 22.783], [2.008, 0.638, 20.766], [9.018, 5.893, 20.785], [9.011, 0.64, 20.766], [2.016, 8.609, 20.963], [0.228, 7.251, 18.598], [0.262, 3.033, 22.788], [5.513, 0.636, 20.765], [2.258, 7.606, 17.055], [3.764, 4.477, 21.259], [1.997, 0.894, 18.595], [0.328, 4.709, 19.059], [5.437, 5.976, 18.62], [3.766, 8.29, 22.782], [2.043, 6.18, 18.649], [6.066, 10.192, 13.781], [0.447, 3.603, 17.101], [7.291, 9.88, 19.123], [3.728, 4.764, 19.126], [5.515, 7.14, 22.362], [5.079, 8.845, 12.675], [3.756, 7.295, 19.01], [4.029, 2.039, 18.605], [7.261, 0.592, 22.722], [3.768, 5.845, 22.734], [4.512, 10.189, 14.925], [7.368, 1.878, 18.293], [5.625, 7.638, 17.4], [3.765, 9.725, 21.245], [7.269, 5.141, 19.115], [2.05, 10.098, 17.025], [7.265, 5.846, 22.739], [2.085, 2.262, 17.082], [9.015, 8.611, 20.971], [0.366, 10.048, 19.084], [8.983, 0.738, 18.67], [5.515, 3.361, 20.968], [0.272, 5.846, 22.742], [2.011, 1.887, 22.354], [8.289, 7.286, 17.329], [5.699, 0.937, 18.733], [7.202, 8.967, 17.055], [9.833, 4.985, 13.667], [0.266, 9.727, 21.247], [0.26, 0.592, 22.722], [9.017, 7.144, 22.367], [0.41, 8.745, 17.245], [7.264, 4.479, 21.264], [4.302, 2.804, 15.539], [3.762, 3.034, 22.783], [0.269, 8.29, 22.781], [9.106, 9.949, 17.118], [2.779, 1.176, 14.74], [2.25, 6.949, 14.55], [6.446, 3.526, 14.922], [7.176, 8.902, 15.074], [8.755, 6.689, 14.799], [7.781, 0.95, 13.492], [2.2, 0.782, 12.552]]}, "structure_after_r2SCAN": {"cell_angstrom": [10.5, 10.5, 28.0], "elements": "Si O O Si O O O O O O O O O O Si O O O O Si O Si O Si O O O Si O O Si O Si Si O O O O O Si O O Si Si Si Si Si O O O O O O Si Si O O O Si Si Si Si O O O O O O Si Si O O O O O Hf O O Hf Hf O O O Hf Hf O Hf O Hf O O Hf O O O O O O O O O O Hf Hf O Hf O Hf Hf Hf O O Hf O O O O O O O O Hf O O O O O O Hf O O Hf O Hf Hf O Hf O Hf Hf Hf O O O O Ac Tl Tl O Ac O O", "tags": "01100000110010110111111101010010011001101110101111100110110000110000011012222112121222122211122222122121112111112111221112112121122211112221212211111111", "positions_angstrom": [[5.218, 5.362, 7.977], [9.762, 7.838, 11.888], [7.976, 3.841, 9.287], [4.324, 3.213, 6.088], [1.137, 1.319, 5.904], [6.629, 0.207, 6.106], [0.399, 10.289, 8.058], [4.559, 6.758, 7.418], [2.271, 4.402, 9.956], [10.179, 2.619, 12.853], [2.836, 3.386, 5.446], [2.194, 7.564, 6.634], [1.4, 6.297, 11.55], [7.838, 1.337, 8.224], [1.468, 3.134, 9.32], [9.647, 5.948, 10.038], [4.456, 1.588, 6.217], [9.088, 9.318, 9.771], [6.253, 6.751, 11.64], [9.172, 1.478, 12.32], [5.381, 5.412, 9.563], [4.468, 9.762, 9.387], [3.719, 0.103, 10.499], [5.459, 2.544, 11.55], [0.028, 6.51, 5.485], [9.828, 10.461, 12.146], [10.154, 7.907, 7.639], [0.159, 6.954, 10.816], [5.563, 3.87, 5.212], [4.366, 4.037, 7.51], [0.43, 3.925, 13.497], [4.326, 9.26, 6.265], [7.028, 4.199, 5.914], [9.358, 4.676, 9.043], [0.829, 8.122, 9.884], [3.38, 8.829, 8.63], [7.637, 2.713, 6.122], [5.571, 8.776, 10.071], [3.886, 2.624, 11.168], [1.472, 2.885, 6.182], [3.863, 5.608, 11.71], [7.53, 9.149, 11.834], [6.098, 8.369, 11.532], [0.607, 7.782, 6.316], [2.383, 5.01, 11.454], [0.201, 0.11, 6.437], [9.086, 9.262, 11.394], [5.985, 4.089, 11.818], [0.986, 3.587, 14.989], [5.457, 1.602, 12.854], [0.744, 8.782, 15.121], [1.792, 2.91, 7.774], [9.182, 0.542, 6.125], [5.383, 5.454, 11.173], [7.746, 2.233, 9.594], [9.522, 5.233, 7.535], [6.274, 2.023, 10.251], [1.692, 1.782, 10.154], [10.381, 8.952, 8.871], [7.81, 1.194, 6.622], [5.103, 0.162, 6.658], [3.623, 8.076, 7.204], [10.421, 3.531, 9.384], [8.763, 1.779, 10.761], [5.194, 0.178, 8.266], [0.514, 9.245, 5.601], [6.644, 5.122, 7.209], [0.252, 3.848, 5.709], [9.777, 5.136, 5.948], [2.867, 1.306, 11.174], [1.876, 4.019, 12.633], [8.309, 4.967, 5.226], [10.26, 5.848, 16.459], [6.43, 9.685, 20.515], [6.431, 6.966, 20.33], [2.933, 8.22, 21.912], [2.932, 6.967, 20.33], [6.173, 5.949, 16.531], [9.992, 6.887, 18.183], [6.428, 2.965, 21.904], [6.548, 11.329, 16.641], [4.678, 1.672, 22.268], [4.589, 11.119, 18.592], [8.179, 10.803, 20.801], [1.18, 5.558, 20.818], [2.927, 4.44, 20.522], [4.782, 9.806, 17.034], [8.176, 4.112, 22.338], [9.926, 2.965, 21.906], [9.929, 4.443, 20.525], [2.918, 5.864, 16.571], [4.652, 4.639, 16.727], [11.42, 3.04, 18.069], [8.178, 9.367, 22.334], [2.923, 1.717, 20.317], [9.933, 6.971, 20.337], [9.926, 1.718, 20.318], [2.931, 9.687, 20.514], [1.131, 8.241, 18.214], [1.177, 4.112, 22.34], [6.428, 1.714, 20.316], [3.097, 8.666, 16.63], [4.679, 5.555, 20.811], [2.831, 1.885, 18.174], [1.233, 5.711, 18.652], [6.311, 7.011, 18.176], [4.681, 9.369, 22.333], [2.954, 7.211, 18.169], [6.359, 10.429, 13.739], [1.317, 4.566, 16.794], [8.212, 10.922, 18.683], [4.616, 5.797, 18.666], [6.43, 8.219, 21.913], [5.29, 9.011, 12.742], [4.631, 8.308, 18.508], [5.096, 3.174, 18.046], [8.176, 1.67, 22.273], [4.683, 6.924, 22.285], [4.86, 10.333, 15.026], [8.314, 2.936, 17.852], [6.577, 8.768, 17.168], [4.68, 10.803, 20.797], [8.156, 6.16, 18.69], [2.731, 11.169, 16.58], [8.18, 6.924, 22.291], [2.977, 3.307, 16.751], [9.93, 9.69, 20.523], [1.224, 11.047, 18.676], [9.887, 1.763, 18.227], [6.43, 4.439, 20.519], [1.188, 6.924, 22.294], [2.926, 2.965, 21.905], [9.238, 8.332, 17.03], [6.63, 1.993, 18.243], [8.147, 9.984, 16.665], [10.09, 5.27, 13.446], [1.181, 10.805, 20.799], [1.175, 1.67, 22.274], [9.932, 8.222, 21.919], [1.22, 9.678, 16.794], [8.179, 5.557, 20.816], [4.991, 3.756, 15.006], [4.677, 4.113, 22.334], [1.184, 9.368, 22.333], [9.986, 11.01, 16.64], [3.339, 2.024, 14.498], [2.97, 8.159, 13.98], [7.375, 3.776, 14.57], [7.833, 9.435, 14.758], [9.467, 7.331, 14.6], [7.931, 1.316, 13.311], [2.408, 0.93, 12.628]]}, "run_times": ["melt and quench of 2 cells with the learned potential PET-MAD, 64 runs (152 atoms): 2,760 to 8,044 s each on 4 vCPUs (AMD EPYC).", "r²SCAN relaxation, 127 runs (152 atoms): 263 to 1,882 s each on 16 vCPUs (AMD EPYC, Intel Xeon).", "HSE06 single point, 4 runs (152 atoms): 665 to 1,235 s each on 16 vCPUs (AMD EPYC, Intel Xeon)."]}